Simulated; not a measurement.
{"formula": "Sr2MnO4", "space_group": "I4/mmm", "property": "infrared spectrum", "method": {"name": "r²SCAN+U (U = 1.7 eV on Mn), from the harmonic vibrations at Γ and the Born charges, with those charges from Berry phases, and with the electronic permittivity in PBEsol+U (U = 3.9 eV on Mn)", "program": "dft", "known_error": "In our tests of r²SCAN on 200 measured infrared and Raman lines of 41 crystals, half of the frequencies were within 1.6% and nine in ten within 7%, soft ones worst, but no intensity was compared with a measurement; none of those tests was on a magnet."}, "notes": ["By symmetry, the optical modes are 2A1g + 2Eg, seen in Raman spectra alone; 3A2u + 4Eu, seen in infrared spectra alone; and B2u, seen in neither.", "The magnetic order has less symmetry than the atoms, and the modes are averaged over its domains, so any splitting that it causes is left out.", "The lines are at their harmonic, transverse frequencies. Stability away from Γ wasn't calculated. Intensities are areas, averaged over directions and for a mole of the formula as it's written. A relative one has the largest as 100, and is null where symmetry forbids the line. Brackets give the direction of the field that is absorbed. Only the main shares of the kinetic energy are given. A line with no motion named may still stretch bonds.", "The remaining notes are on the crystal's structure and ground state.", "In our tests on oxides, the gap in r²SCAN with a U missed measured ones by 0.5 eV on average, and was about as often too wide as too narrow.", "r²SCAN+U can choose the wrong magnetic order, or give one to a crystal that really has none."], "caution": "Some of these results are doubtful; see the notes after them.", "structure": {"cell": {"a": 3.789, "c": 12.494}, "sites": [["Sr", "4e", 0, 0, 0.3557], ["Mn", "2a", 0, 0, 0], ["O", "4c", 0, 0.5, 0], ["O", "4e", 0, 0, 0.1554]], "relaxed_in": "r²SCAN+U (U = 1.7 eV on Mn)", "starting_structure": "a measured one from the Crystallography Open Database"}, "values": {"infrared_active_lines": 7, "strongest_line_cm-1": 313, "its_intensity_km_per_mol": 4694, "total_intensity_km_per_mol": 9473, "highest_polar_longitudinal_frequency_cm-1": 686, "lines": [{"frequency_cm-1": 132, "symmetry": "Eg", "relative_intensity": null, "raman_active": true, "kinetic_energy": "Sr 100%"}, {"frequency_cm-1": 185, "symmetry": "Eu (⊥ c)", "relative_intensity": 10, "raman_active": false, "kinetic_energy": "Sr 40%, Mn 31%, O 29%"}, {"frequency_cm-1": 211, "symmetry": "A1g", "relative_intensity": null, "raman_active": true, "kinetic_energy": "Sr 100%"}, {"frequency_cm-1": 222, "symmetry": "A2u (∥ c)", "relative_intensity": 6, "raman_active": false, "kinetic_energy": "Sr 40%, Mn 30%, O 29%"}, {"frequency_cm-1": 301, "symmetry": "Eg", "relative_intensity": null, "raman_active": true, "kinetic_energy": "O 100%"}, {"frequency_cm-1": 303, "symmetry": "Eu (⊥ c)", "relative_intensity": 9, "raman_active": false, "kinetic_energy": "O 99%"}, {"frequency_cm-1": 313, "symmetry": "Eu (⊥ c)", "relative_intensity": 100, "raman_active": false, "kinetic_energy": "O 50%, Mn 49%", "motion": "stretches Mn–O"}, {"frequency_cm-1": 323, "symmetry": "B2u", "relative_intensity": null, "raman_active": false, "kinetic_energy": "O 100%"}, {"frequency_cm-1": 397, "symmetry": "A2u (∥ c)", "relative_intensity": 31, "raman_active": false, "kinetic_energy": "Mn 50%, O 50%", "motion": "stretches Mn–O"}, {"frequency_cm-1": 460, "symmetry": "A2u (∥ c)", "relative_intensity": 6, "raman_active": false, "kinetic_energy": "O 99%"}, {"frequency_cm-1": 518, "symmetry": "Eu (⊥ c)", "relative_intensity": 40, "raman_active": false, "kinetic_energy": "O 100%", "motion": "stretches Mn–O"}, {"frequency_cm-1": 531, "symmetry": "A1g", "relative_intensity": null, "raman_active": true, "kinetic_energy": "O 100%", "motion": "stretches Mn–O"}]}, "ground_state": {"method": "r²SCAN+U", "program": "dft", "energy_above_hull_meV_per_atom": 0, "magnetic_order": "antiferromagnetic"}, "notes_on_the_results": {"notes": ["HSE06 gave no electronic permittivity. The response to a field didn't converge with the k-points of our usual mesh, and no finer one was run. So PBEsol stood in for HSE06, with a U of 3.9 eV on Mn. In our tests PBEsol+U's value was 8 to 34% above HSE06's in seven magnets, and 81% in one with a narrow gap, so it doesn't compare well with another crystal's in HSE06.", "The Born charges, as means over directions and each element's atoms, are 2.50 for Sr, 5.70 for Mn and −2.67 for O."]}, "run_times": {"this_property": ["r²SCAN+U finite-difference Γ-point phonons with their ground state (14 atoms, 128 k-points, spin-polarised): 6.8 min on 16 vCPUs (AMD EPYC).", "r²SCAN+U single point with Berry-phase polarisation, 11 runs (14 atoms, 7×7×7 k-mesh, spin-polarised): 33 s to 1.8 min each on 16 vCPUs (AMD EPYC), summing to 13 min.", "HSE06 single point (14 atoms, 48 k-points, spin-polarised): 13 min on 16 vCPUs (AMD EPYC).", "HSE06 DFPT permittivity and Born charges with their ground state (14 atoms, 48 k-points, spin-polarised): 30 min on 32 vCPUs (AMD EPYC).", "PBEsol+U single point, 2 runs (14 atoms, spin-polarised): 8 s (75 k-points) and 14 s (200 k-points) on 4 vCPUs (AMD EPYC).", "PBEsol+U single point with band energies (14 atoms, 200 k-points, bands at 133 k-points, spin-polarised): 13 s on 16 vCPUs (AMD EPYC).", "PBEsol+U single point with band energies (14 atoms, 200 k-points, bands at 22 k-points, spin-polarised): 16 s on 4 vCPUs (AMD EPYC).", "PBEsol+U DFPT permittivity and Born charges with their ground state (14 atoms, 128 k-points, 256-point k-mesh for the field's response in a reduced basis, spin-polarised): 3.4 min on 16 vCPUs (AMD EPYC).", "Together these used 25 vCPU-hours."]}}